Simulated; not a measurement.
{"formula": "RaCe2CoS5", "space_group": "I4/mcm", "property": "band gap", "method": {"name": "HSE06, without phonons or spin–orbit coupling", "program": "dft", "known_error": "In our tests on 44 magnetic insulators of 3d metals, HSE06 missed the measured gap, mostly an edge of absorption, by 0.7 eV on average, and was usually too wide."}, "notes": ["Whether the gap is direct is judged in the zone of the magnetic cell, which is twice as large as the crystal's primitive cell and folds its bands.", "HSE06 can open a false gap in a magnetic chalcogenide, pnictide or intermetallic compound of V, Cr, Fe, Co or Ni that is really a metal, or make a real gap far too wide: in one of our tests three times the measured one.", "Spin–orbit coupling, which is left out, splits a partly filled f shell, and may change this gap markedly.", "The remaining notes are on the crystal's structure and ground state.", "Nearly all the compounds of Ra from which the hull is built are copies of like elements' compounds, so a missing competing phase is likelier than usual.", "r²SCAN leaves the 4f electron of trivalent Ce at the Fermi level, which can make an insulator a metal. A partly filled 4f shell has several states in r²SCAN, and a calculation can end in one that is up to 0.1 eV per atom above the lowest.", "r²SCAN can choose the wrong magnetic order, or give one to a crystal that really has none."], "caution": "The crystal's structure or ground state is in some doubt; see the notes after the results.", "values": {"band_gap_eV": 2.39, "gap_type": "direct", "least_direct_gap_eV": 2.39, "band_gap_with_spin_orbit_eV": null}, "structure": {"cell": {"a": 7.945, "c": 13.654}, "sites": [["Ra", "4a", 0, 0, 0.25], ["Ce", "8h", 0.164, 0.664, 0], ["Co", "4b", 0, 0.5, 0.25], ["S", "4c", 0, 0, 0], ["S", "16l", 0.1449, 0.6449, 0.3654]], "relaxed_in": "r²SCAN", "starting_structure": "a guess, made by putting other elements into another crystal's structure, with its cell estimated from like compounds, by learned potentials and a fit to DFT's volumes"}, "ground_state": {"method": "r²SCAN", "program": "dft", "energy_above_hull_meV_per_atom": 0, "band_gap_eV": 0.3, "band_gap_with_spin_orbit_eV": 0.28, "magnetic_order": "antiferromagnetic"}, "notes_on_the_results": {"notes": ["HSE06 with spin–orbit coupling isn't set up here for magnets. The change that the coupling makes in r²SCAN would leave a gap of 2.37 eV, but what it does to this partly filled shell there needn't hold in HSE06.", "The remaining notes are on the crystal's structure and ground state.", "In its magnetic order, a distortion shifts atoms by up to 0.03 Å, which is averaged out in the structure that is given.", "The ground state's band edges weren't searched for again with spin–orbit coupling, so its gap with that may be too wide."]}, "run_times": {"this_property": ["HSE06 single point with band energies (36 atoms, 8 k-points, bands at 3 k-points, spin-polarised): 3.1 h on 32 vCPUs (Intel Xeon)."]}}